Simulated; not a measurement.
{"material": "amorphous Ge₃₆Se₆₄", "family": "infrared chalcogenide glasses", "design": {"base": "Se", "second": "Ge", "second_percent": 36, "third": null, "third_percent": 0, "fourth": null, "fourth_percent": 0}, "nominal_atomic_percent": {"Ge": 36.0, "Se": 64.0}, "method": "One cell of this glass, which learned potentials quenched from the melt and DFT then relaxed. One cell's values scatter about the glass's. The melts were cooled under a load, which was chosen to bring six trial glasses near their measured densities. So fast a quench leaves more disorder than a real glass has, and the composition may really crystallise or unmix. VASP then calculated the cells in r²SCAN+rVV10 at one k-point, without spin. A cell counts as relaxed if no force is over 0.15 eV/Å. A learned potential proposes how the ions follow a strain or a field, and directions in which it slides are pinned. That can leave one cell's modulus a fifth too high. The moduli are Voigt's averages, an upper bound. Neighbours are counted within 0.4 Å of the sum of their covalent radii but not across four-membered rings, and their means are over the atoms. The mean bond length averages each kind of bond's median. The formation energy is from the elements' crystals and molecules, whose runs had their own cutoff and k-meshes, with no correction. The electrons' responses are plain r²SCAN's. The spectrum is of independent electrons on a finer mesh, with the empty bands raised by HSE06's shift. Tauc's line is fitted where α is 100,000 to 400,000 per cm. The index is at 1550 nm, from that spectrum alone. The index leaves out the defects' absorption, below the Tauc gap or under 0.25 eV in r²SCAN. A nearly gapless cell's index can be a fifth from the others'.", "check_against_measurements": {"summary": "Against measurements on chalcogenide films and glasses, this method's mean error, and its root-mean-square error in a change, were: density 3% low and 4% (32 cases, and 1 with no value); Young's modulus 14% low and 20% (32 cases); index 7% high and 11% (18 cases); dielectric constant κ 4% high and 24% (8 cases, and 2 with no value); Tauc gap 22% low and 29% (27 cases). Over amorphous materials of all sorts, they were 1% high and 2% for 50 bond lengths, and 1% high and 13% for 53 coordination numbers. Between like materials the Tauc gap did no better than predicting no change. There were too few cases to judge dielectric constant κ. No formation energy or thermal conductivity was compared.", "properties": {"density": {"bar": "met", "least_change_taken_as_resolved": "10%"}, "Young's modulus": {"bar": "missed, with an error in a change of 20%, against a bar of 13% and 44% for predicting no change", "least_change_taken_as_resolved": "22%"}, "refractive index": {"bar": "missed, with an error in a change of 11%, against a bar of 3.5% and 22% for predicting no change", "least_change_taken_as_resolved": "13%"}, "mean bond length": {"bar": "missed, with an error in a change of 2.7% among films, against a bar of 2% and 22% for predicting no change", "least_change_taken_as_resolved": "4%"}, "mean coordination number": {"bar": "missed, with an error in a change of 13% (15% among films), against a bar of 10% and 69% for predicting no change", "least_change_taken_as_resolved": "17%"}}, "failed": {"Tauc gap, between like materials": "an error in a change of 29%, against a bar of 9% and 24% for predicting no change"}}, "atoms_in_the_cell": {"Ge": 36, "Se": 64}, "density_g_per_cm3": 4.165, "youngs_modulus_gpa": 16.239, "mean_coordination": 2.7, "mean_bond_length_angstrom": 2.384, "formation_energy_ev_per_atom": -0.202, "bulk_modulus_gpa": 12.543, "shear_modulus_gpa": 6.323, "failures": [], "structure_from_the_learned_potential": {"cubic_cell_side_angstrom": 14.446, "positions_angstrom": {"Ge": [[8.388, 2.993, 5.483], [7.032, 5.412, 2.932], [12.711, 4.182, 13.839], [5.249, 8.833, 2.138], [0.407, 10.72, 12.379], [13.815, 1.436, 13.318], [3.206, 4.444, 1.753], [11.117, 5.068, 12.191], [6.594, 11.598, 10.265], [10.789, 8.28, 1.867], [11.12, 14.37, 6.045], [5.596, 3.038, 0.363], [8.416, 9.51, 9.049], [12.311, 10.393, 4.091], [1.925, 8.371, 9.912], [1.886, 0.204, 7.175], [13.651, 7.516, 11.1], [3.116, 12.267, 9.764], [10.168, 8.261, 5.985], [2.063, 6.282, 7.012], [5.111, 0.107, 12.211], [1.965, 3.343, 8.866], [10.924, 9.903, 11.558], [13.328, 6.763, 5.176], [2.86, 10.193, 0.794], [6.455, 12.603, 1.414], [1.602, 12.864, 13.218], [3.794, 3.271, 7.277], [7.788, 0.033, 4.671], [13.813, 13.64, 4.842], [5.263, 3.47, 10.413], [8.47, 10.219, 3.794], [11.83, 13.38, 11.91], [8.182, 4.465, 12.572], [0.287, 4.996, 2.44], [9.716, 12.607, 13.806]], "Se": [[11.608, 6.564, 6.795], [13.22, 5.961, 0.857], [5.143, 12.472, 8.638], [8.76, 13.484, 1.308], [10.273, 8.362, 9.887], [4.686, 0.852, 14.444], [12.093, 12.623, 14.139], [12.917, 13.102, 6.98], [0.873, 7.911, 5.759], [9.298, 7.698, 3.798], [9.42, 6.386, 13.223], [3.548, 7.645, 8.347], [14.171, 8.841, 9.179], [7.889, 2.955, 14.377], [12.011, 2.094, 0.276], [5.743, 4.181, 8.221], [6.023, 13.214, 3.8], [0.424, 1.618, 8.374], [7.281, 5.041, 5.346], [10.634, 10.787, 2.441], [5.149, 3.339, 2.742], [2.908, 10.273, 11.145], [2.204, 6.404, 2.617], [9.767, 3.385, 11.193], [3.17, 4.749, 5.537], [12.101, 11.598, 10.381], [12.17, 0.7, 4.055], [13.534, 4.555, 4.443], [8.023, 8.374, 7.0], [10.707, 1.44, 7.832], [6.464, 9.231, 10.372], [14.231, 11.639, 3.632], [6.258, 5.335, 11.542], [4.221, 4.826, 14.081], [0.65, 9.747, 0.208], [11.454, 10.265, 6.284], [6.426, 1.4, 10.745], [3.37, 12.438, 0.294], [8.742, 1.843, 3.413], [2.973, 3.398, 11.039], [4.13, 0.939, 6.956], [9.362, 12.889, 5.468], [1.523, 0.099, 4.842], [1.429, 7.013, 11.801], [1.354, 2.963, 1.929], [0.245, 3.549, 12.709], [0.809, 0.135, 0.194], [0.549, 5.201, 8.445], [9.611, 14.155, 12.017], [12.351, 5.715, 10.284], [12.436, 8.584, 12.867], [7.306, 9.969, 1.609], [13.004, 8.236, 3.224], [5.411, 7.115, 3.709], [6.213, 12.454, 12.463], [1.505, 12.408, 8.07], [2.816, 14.157, 11.311], [3.528, 10.17, 3.075], [10.384, 3.454, 6.723], [9.14, 10.377, 13.07], [8.65, 11.868, 9.143], [13.38, 0.513, 11.183], [4.372, 8.553, 14.393], [7.16, 1.304, 6.585]]}}, "structure_relaxed_by_dft": {"cubic_cell_side_angstrom": 14.515, "positions_angstrom": {"Ge": [[8.458, 3.095, 5.617], [7.011, 5.541, 3.078], [12.765, 4.259, 13.897], [5.36, 8.913, 2.103], [0.388, 10.593, 12.42], [13.896, 1.52, 13.267], [3.26, 4.334, 1.854], [11.096, 5.088, 12.278], [6.591, 11.794, 10.407], [10.757, 8.38, 1.883], [11.234, 14.449, 6.156], [5.822, 2.875, 0.769], [8.457, 9.727, 9.106], [12.354, 10.44, 4.113], [1.823, 8.347, 9.894], [2.027, 0.091, 6.973], [13.616, 7.502, 11.134], [2.98, 12.201, 9.551], [10.21, 8.347, 6.034], [1.977, 6.177, 7.065], [4.852, 0.253, 12.441], [2.007, 3.165, 8.878], [10.994, 10.044, 11.646], [13.336, 6.767, 5.153], [2.968, 10.285, 0.66], [6.427, 12.955, 1.47], [1.557, 12.802, 12.948], [3.85, 3.224, 7.306], [7.873, 0.109, 4.832], [13.885, 13.731, 4.848], [5.342, 3.34, 10.52], [8.467, 10.351, 3.726], [11.786, 13.6, 11.966], [8.14, 4.473, 12.748], [0.306, 4.981, 2.422], [9.718, 12.754, 13.913]], "Se": [[11.604, 6.575, 6.766], [13.282, 6.012, 0.886], [5.141, 12.466, 8.67], [8.814, 13.605, 1.379], [10.335, 8.57, 9.914], [5.143, 0.663, 0.643], [12.108, 12.898, 14.211], [13.073, 13.159, 7.008], [0.831, 7.841, 5.805], [9.301, 7.823, 3.873], [9.408, 6.444, 13.259], [3.441, 7.6, 8.339], [14.113, 8.785, 9.18], [8.082, 3.113, 0.187], [12.184, 2.152, 0.305], [5.734, 4.179, 8.334], [6.166, 13.289, 3.943], [0.542, 1.38, 8.297], [7.421, 5.188, 5.506], [10.696, 10.906, 2.459], [5.21, 3.504, 3.076], [2.819, 10.248, 11.031], [2.24, 6.362, 2.556], [9.743, 3.348, 11.399], [3.202, 4.751, 5.597], [12.229, 11.752, 10.528], [12.221, 0.756, 4.149], [13.576, 4.562, 4.417], [8.092, 8.505, 7.079], [10.78, 1.457, 7.92], [6.553, 9.394, 10.459], [14.273, 11.692, 3.671], [6.204, 5.275, 11.679], [4.316, 4.447, 14.26], [0.764, 9.687, 0.173], [11.541, 10.326, 6.32], [6.58, 1.436, 11.025], [3.375, 12.498, 14.486], [8.758, 1.933, 3.537], [2.982, 3.243, 11.056], [4.239, 0.936, 6.792], [9.47, 13.002, 5.535], [1.52, 0.138, 4.665], [1.34, 6.988, 11.79], [1.343, 2.911, 1.964], [0.228, 3.675, 12.714], [0.904, 0.117, 14.363], [0.509, 4.994, 8.473], [9.517, 14.223, 12.065], [12.288, 5.718, 10.335], [12.42, 8.572, 12.922], [7.467, 9.857, 1.508], [13.035, 8.272, 3.229], [5.399, 7.286, 3.794], [6.237, 12.618, 12.542], [1.847, 12.244, 7.447], [2.33, 13.968, 10.944], [3.691, 10.398, 2.934], [10.554, 3.461, 6.767], [9.246, 10.482, 13.207], [8.663, 12.071, 9.211], [13.135, 0.809, 11.141], [4.459, 8.555, 14.441], [7.296, 1.377, 6.768]]}}, "run_times": ["melt and quench on a learned NEP in LAMMPS, and an anneal on PET-MAD-S 1.6, 6 runs (100 atoms): 1,339 to 1,362 s each on 4 vCPUs (AMD EPYC).", "r²SCAN+rVV10 relaxation in VASP, 6 runs (100 atoms): 632 to 1,674 s each on 16 vCPUs (AMD EPYC, Intel Xeon).", "r²SCAN response to a field in VASP, 4 runs (100 atoms): 1,299 to 1,549 s each on 16 vCPUs (AMD EPYC).", "r²SCAN+rVV10 force constants in VASP, 4 runs (100 atoms): 442 to 627 s each on 16 vCPUs (AMD EPYC, Intel Xeon).", "r²SCAN+rVV10 elastic constants in VASP, 6 runs (100 atoms): 721 to 1,380 s each on 16 vCPUs (AMD EPYC, Intel Xeon).", "HSE06 levels in VASP, 4 runs (100 atoms): 138 to 206 s each on 16 vCPUs (AMD EPYC).", "r²SCAN optical spectrum in VASP, 4 runs (100 atoms): 346 to 585 s each on 16 vCPUs (AMD EPYC, Intel Xeon)."]}